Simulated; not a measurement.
{"formula": "Cd2B2O5", "space_group": "P-1", "property": "Bader charges", "method": {"name": "r²SCAN, with Bader's analysis of the density", "program": "our DFT code", "known_error": "In our tests on over 100 crystals, our DFT code's and VASP's mean charges of an element differed by 0.01 e in the median, and by about 0.3 e at most, in perchlorates, where our DFT code's match a calculation with all the electrons."}, "notes": ["Sites are numbered by element in the order of the structure's list, and are given only where an element's atoms differ by 0.05 e or more.", "A Bader charge is not an oxidation state: in a salt it's usually smaller, and in an alloy it also counts how the atoms share the space.", "Our own script averages the atoms' charges, and gives any maximum of the density on a bond between two like atoms of a non-metal or metalloid to those atoms.", "The remaining notes are on the crystal's structure and ground state.", "The gap in r²SCAN is typically 20 to 30% too narrow, by our tests."], "values": {"mean_charges_e": {"Cd": 1.4, "B": 2.42, "O": -1.53}, "charges_of_unlike_sites_e": {"O1": -1.51, "O2": -1.5, "O3": -1.49, "O4": -1.49, "O5": -1.63}, "mean_basin_volumes_Å3": {"Cd": 14.7, "B": 1.6, "O": 14.6}}, "structure": {"cell": {"a": 3.45, "b": 6.372, "c": 9.965, "alpha": 105.72, "beta": 90.78, "gamma": 91.82}, "sites": [["Cd", "2i", 0.2257, 0.3473, 0.0924], ["Cd", "2i", 0.2495, 0.7764, 0.6255], ["B", "2i", 0.3227, 0.8745, 0.1813], ["B", "2i", 0.3284, 0.3274, 0.656], ["O", "2i", 0.2007, 0.0802, 0.1981], ["O", "2i", 0.2569, 0.2922, 0.5177], ["O", "2i", 0.2713, 0.705, 0.0645], ["O", "2i", 0.2737, 0.524, 0.7495], ["O", "2i", 0.4767, 0.1527, 0.6999]], "relaxed_in": "r²SCAN", "starting_structure": "a measured one from the Crystallography Open Database"}, "ground_state": {"method": "r²SCAN", "program": "our DFT code", "energy_above_hull_meV_per_atom": 0, "magnetic_order": "none"}, "run_times": {"this_property": ["Our DFT code, r²SCAN single point with Bader charges (18 atoms, 180 k-points): 13 s on 16 vCPUs (AMD EPYC)."]}}